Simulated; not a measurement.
{"formula": "BiVO4", "space_group": "I4_1/a", "property": "the electronic and static permittivities, Born charges and optical vibrations at Γ", "method": {"name": "the dielectric response, starting from the crystal as relaxed in PBE0", "program": "our DFT code", "run_in": "PBE0", "by_quantity": ["birefringence: PBE0, of the electrons alone, at long wavelengths; in size", "refractive index: PBE0, of the electrons alone, at long wavelengths"], "in_general": "Perturbation theory gives the electronic permittivity and, except in most magnets, the Born charges. Where it can't take the ground state's functional, another stands in. Harmonic vibrations give the ions' part. Against measurements, r²SCAN's electronic permittivity was typically 5% off (HSE06's 2%), at worst 31% high or 66% low, and the top frequency 3%. Across 120 crystals, r²SCAN's static permittivity was typically 4% off below 20, and 21% above. Our DFT code gives the electrons' response and force constants. A repeat uses VASP. Our own scripts take slopes where runs give only forces or Berry phases, impose symmetry and sum rules, find the modes, and apply Gonze and Lee's formulas.", "caveats": ["Our DFT code calculated the response to a field and the vibrations at Γ by perturbation theory in PBE0, for the relaxed crystal. The force constants come from a coarser k-mesh than usual, and are corrected by the change that r²SCAN shows between the two. The field's k-mesh was a little too coarse. So the response is corrected by two thirds of the change that r²SCAN shows from that mesh to a converged one, since HSE06's electronic permittivity changed by about that share in our tests.", "Those differ slightly, which adds to the error of any difference between the runs, and can by itself fail a check."]}, "caution": "Some of these results are doubtful; see the notes after them.", "structure": {"origin_choice": 2, "cell": {"a": 5.108, "c": 11.635}, "sites": [["Bi", "4a", 0, 0.25, 0.125], ["V", "4b", 0, 0.25, 0.625], ["O", "16f", 0.1373, -0.0016, 0.2971]], "relaxed_in": "PBE0", "starting_structure": "a calculated one from the Materials Project"}, "values": {"electronic_permittivity": 5.83, "static_permittivity": null, "refractive_index": 2.415, "birefringence": 0.168, "lowest_optical_vibration_at_Γ_in_cm⁻¹": 7, "highest_vibration_at_Γ_without_the_longitudinal_shift_in_cm⁻¹": 860, "highest_vibration_at_Γ_with_the_longitudinal_shift_in_cm⁻¹": 919}, "notes_on_the_results": {"notes": ["Our DFT code calculated the response to a field and the vibrations at Γ by perturbation theory in PBE0, for the relaxed crystal. The force constants come from a coarser k-mesh than usual, and are corrected by the change that r²SCAN shows between the two. The field's k-mesh was a little too coarse. So the response is corrected by two thirds of the change that r²SCAN shows from that mesh to a converged one, since HSE06's electronic permittivity changed by about that share in our tests. Uncorrected, its mean is 5.76.", "Electronic permittivity ε∞, with the ions held: 6.10 in the plane of a and b and 5.30 along c, with a mean of 5.83. Well below the gap and above the vibrations, the mean gives a refractive index of 2.415, and the birefringence is 0.168, with the lower index for a field along c.", "Born charges in e, as means over directions: Bi +5.81, V +5.20 (principal values +4.11, +5.75 and +5.75), O −2.75 (principal values −5.09, −2.22 and −0.94).", "The static permittivity is too unsure to count as a result. It rests on a polar vibration so soft, at 36 cm⁻¹, that a small error in the forces would change it by more than a fifth. As calculated, the static permittivity would be 117 in the plane of a and b and 263 along c, with a mean of 166. The polar vibrations' mean frequency, weighted by what each adds and taken over inverse squares, is only roughly 46 cm⁻¹.", "Optical vibrations at Γ, without the longitudinal shift, run from 7 to 860 cm⁻¹, and number 33. The lowest one's kinetic energy is 74% Bi and 16% O, and the highest one's 100% O. With the field that a long polar wave brings, the highest frequency in any direction is 919 cm⁻¹, and that vibration's kinetic energy is 67% O and 33% V."], "on_the_method": {"caveats": ["The static permittivity is too unsure to count as a result. It rests on a polar vibration so soft, at 36 cm⁻¹, that a small error in the forces would change it by more than a fifth."]}}, "run_times": {"this_calculation": ["Our DFT code, PBE0 DFPT Γ-point phonons with their ground state (12 atoms, 32 k-points): 7.3 min on 16 vCPUs (AMD EPYC).", "Our DFT code, r²SCAN DFPT Γ-point phonons with their ground state, 2 runs (12 atoms): 10 s (32 k-points) and 31 s (128 k-points) on 16 vCPUs (Intel Xeon).", "Our DFT code, PBE0 single point (12 atoms, 32 k-points): 7 s on 16 vCPUs (AMD EPYC).", "Our DFT code, PBE0 DFPT permittivity and Born charges with their ground state (12 atoms, 32 k-points): 2.9 min on 16 vCPUs (Intel Xeon).", "Our DFT code, r²SCAN DFPT permittivity and Born charges with their ground state (12 atoms, 32 k-points): 52 s on 4 vCPUs (AMD EPYC).", "Our DFT code, r²SCAN DFPT permittivity and Born charges with their ground state (12 atoms, 128 k-points, 128-point k-mesh for the density and further k-points of its own for the field's response): 8 s on 16 vCPUs (AMD EPYC).", "Together these used 3.0 vCPU-hours."]}}